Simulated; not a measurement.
{"material": "amorphous SiO₂/largely crystalline HfO₂ with an oxide layer of 75% Tl and 25% La", "family": "dipole layers between amorphous silica and largely crystalline hafnia", "design": {"dopant": "Tl", "codopant": "La", "share": 25}, "added_cations_1e14_per_cm2": {"La": 1.81, "Tl": 5.44}, "method": "Learned potentials made this structure. NEP89 quenched the two films, and PET-MAD relaxed them, and then, with every mass set to 25 u, melted the middle of the stack at 5000 K, held it at 3200 K for 4.5 ps, cooled it to 1400 K in 9 ps and then to 100 K, and relaxed it. r²SCAN at 500 eV (PAW, Γ point, dipole correction) then relaxed it for up to 12 steps, towards 0.12 eV/Å. Atoms tagged 0 stayed where the potentials put them, and those tagged 2 moved as one body. The undoped stacks' and crystalline oxides' values were calculated beforehand in the DFT code, with the same PAW files. A threshold shift is the vacuum step of a blank, which is the same stack with a layer of HfO₂, less this stack's.", "check_against_measurements": "This method missed its check: for six elements, differences between mean shifts were 0.32 V off, where 0.25 was allowed and predicting no change gives 0.44. That supports a large change's direction, and not its size. The other quantities are unchecked. No measured shift was compared for Tl.", "limits": "There is no silicon channel, gate metal or fixed charge, and the layer was put at the interface by hand. The potentials have no explicit long-range electrostatics. PET-MAD's energies favour large dipoles more than r²SCAN's do, so it probably exaggerates differences between layers. The slab's free faces can set its gap. The melt's height is fixed by an assumed volume for each oxide, which the added thickness mostly repeats.", "note": "This is one small glass. Its step scatters from glass to glass by 0.6 to 1.2 V, depending on the layer, so only the mean of many is a prediction. A state's shares are as the DFT code divides it among the atoms, and another division would give other shares.", "zero_of_the_shifts": "The blank only adds HfO₂ to HfO₂, which should shift nothing, yet its vacuum step lies 0.26 ± 0.05 V from that of the stack with no layer, for an unknown cause. So the zero of these shifts is unsure by about that much, and those from the blank were mostly more negative than the measured ones.", "threshold_shift_of_all_cells_V": {"mean": -1.09, "standard_error": 0.087, "cells": 125, "mean_from_the_stack_with_no_layer": -0.82}, "r2SCAN": {"vacuum_step_hafnia_less_silica_eV": -0.447, "slab_gap_eV": 2.836, "highest_filled_state_shares": {"O": 0.6, "Si": 0.0, "Hf": 0.01, "Tl": 0.37, "La": 0.01}, "lowest_empty_state_shares": {"O": 0.25, "Si": 0.0, "Hf": 0.03, "Tl": 0.71, "La": 0.01}, "threshold_shift_V": -0.579, "largest_force_left_eV_per_angstrom": 0.471, "dopants": {"La": {"effective_coordination_number": 5.7, "oxygen_bond_angstrom": 2.403, "share_of_its_oxygens_on_Si": 0.09, "share_of_its_oxygens_on_Hf": 0.82}, "Tl": {"effective_coordination_number": 2.4, "oxygen_bond_angstrom": 2.49, "share_of_its_oxygens_on_Si": 0.11, "share_of_its_oxygens_on_Hf": 0.78}}, "Si_O_Si_bridges": 47, "oxygens_on_one_Si": 2, "O_O_bonds": 0}, "structure_from_the_learned_potentials": {"cell_angstrom": [10.5, 10.5, 29.0], "elements": "O Si O Si O O O O O O Si O Si O O O O Si O Si O O O Si O O Si O O O O Si Si Si O O Si O Si O O O O O O O Si Si Si O Si O Si Si O Si O O O O Si O Si Si O O O O O O Si O O Hf O O O O O O O Hf O O Hf O O Hf Hf Hf Hf O O O O O Hf O O O O O Hf O Hf Hf Hf O Hf O Hf Hf O O O Hf O Hf Hf O O O O Hf O O O O O O Hf O O Hf O O Hf O O Hf Hf O O O Tl O Tl O Tl La Tl O La Tl O O Tl O", "tags": "10001100010110110101101110011001111100011100111000100111100001000000010011211212221112221112221121211221212112211211211221221222211222112112221111111111111111", "positions_angstrom": [[1.661, 3.543, 9.877], [8.499, 0.38, 6.303], [6.005, 5.307, 7.895], [9.253, 5.872, 6.838], [6.153, 1.734, 12.003], [6.394, 3.675, 10.214], [2.183, 1.842, 8.084], [8.112, 10.235, 7.746], [0.698, 2.908, 6.164], [6.107, 8.991, 9.128], [9.8, 2.844, 7.011], [9.581, 5.694, 10.509], [1.037, 2.15, 9.212], [5.594, 0.103, 7.277], [0.38, 3.761, 14.934], [8.672, 0.843, 11.478], [1.512, 9.627, 7.752], [6.3, 8.368, 10.594], [10.091, 1.973, 8.347], [9.111, 7.074, 9.745], [4.129, 4.244, 9.05], [7.318, 10.379, 5.291], [6.77, 0.944, 9.65], [3.111, 4.208, 10.277], [6.655, 9.622, 11.596], [7.854, 5.862, 6.006], [1.434, 7.113, 5.989], [0.211, 9.852, 12.271], [2.936, 8.308, 9.653], [1.994, 0.681, 5.723], [9.397, 4.352, 7.377], [0.497, 8.327, 11.752], [10.272, 0.868, 11.765], [0.005, 3.628, 13.417], [10.282, 7.107, 12.639], [4.916, 7.629, 11.165], [5.011, 2.874, 6.088], [5.503, 6.865, 5.788], [4.252, 7.87, 5.796], [7.634, 7.417, 10.418], [2.108, 7.976, 11.916], [0.722, 1.173, 10.478], [9.069, 6.907, 8.102], [4.816, 9.271, 5.08], [10.261, 8.156, 10.272], [2.983, 5.781, 10.784], [5.602, 3.251, 11.633], [2.5, 8.381, 8.144], [2.096, 2.129, 6.479], [8.59, 2.023, 6.281], [3.279, 7.37, 10.914], [5.71, 4.23, 5.507], [5.738, 3.947, 8.772], [10.091, 5.564, 12.045], [0.888, 4.594, 12.342], [7.085, 0.663, 11.219], [9.139, 4.597, 12.996], [1.685, 7.072, 7.608], [0.053, 6.23, 5.87], [9.991, 10.393, 5.997], [1.025, 9.971, 6.222], [3.955, 3.296, 11.378], [6.66, 10.376, 8.459], [6.28, 5.552, 6.294], [3.852, 8.416, 7.263], [5.303, 1.534, 5.206], [3.381, 3.003, 6.054], [5.571, 2.79, 7.633], [1.128, 8.597, 5.394], [10.474, 2.062, 12.869], [5.718, 0.02, 5.654], [2.946, 6.941, 5.303], [1.161, 2.536, 20.089], [8.199, 9.458, 18.167], [6.43, 9.152, 22.1], [0.816, 8.556, 16.652], [2.953, 7.981, 18.236], [6.427, 3.906, 22.101], [10.303, 5.487, 18.167], [8.18, 3.58, 23.912], [8.18, 8.831, 23.913], [4.678, 5.02, 22.395], [2.989, 10.441, 18.221], [1.148, 0.01, 20.182], [9.884, 1.432, 19.753], [9.928, 9.154, 22.097], [1.186, 1.137, 23.86], [8.178, 10.269, 22.387], [1.205, 3.936, 18.632], [2.926, 1.372, 19.687], [8.23, 4.147, 18.311], [9.932, 1.179, 21.906], [4.68, 1.137, 23.859], [2.926, 3.907, 22.102], [5.442, 5.765, 15.579], [8.191, 5.418, 16.628], [4.68, 10.268, 22.388], [4.696, 0.015, 20.245], [1.177, 3.578, 23.92], [6.4, 0.056, 18.163], [9.645, 8.121, 18.734], [6.429, 6.43, 21.91], [2.928, 7.684, 23.492], [8.213, 5.487, 20.083], [2.928, 2.431, 23.487], [6.589, 6.858, 16.75], [9.929, 2.433, 23.488], [4.61, 5.26, 20.298], [1.218, 9.152, 18.509], [1.174, 8.831, 23.914], [1.179, 5.018, 22.394], [10.11, 6.568, 19.852], [4.676, 2.44, 19.544], [2.931, 1.184, 21.9], [8.203, 10.49, 20.146], [2.965, 6.545, 19.727], [4.675, 3.578, 23.916], [6.218, 6.473, 19.916], [4.684, 9.202, 18.562], [9.932, 3.903, 22.101], [8.172, 1.141, 23.857], [1.211, 5.216, 20.298], [1.185, 6.39, 23.864], [1.178, 10.27, 22.387], [9.913, 0.161, 18.12], [2.933, 6.434, 21.907], [2.927, 9.158, 22.105], [9.928, 6.429, 21.91], [8.181, 6.389, 23.865], [8.197, 2.617, 19.983], [6.469, 1.479, 19.65], [6.427, 1.18, 21.901], [4.68, 8.827, 23.913], [6.43, 7.681, 23.492], [2.501, 2.564, 17.926], [9.932, 2.939, 18.118], [9.929, 7.686, 23.489], [8.142, 8.272, 16.42], [6.877, 7.969, 18.748], [6.427, 2.432, 23.485], [8.181, 5.019, 22.392], [4.679, 6.387, 23.869], [4.651, 7.773, 20.009], [5.176, 8.364, 16.762], [3.812, 0.504, 15.376], [4.683, 2.595, 15.518], [7.003, 2.761, 14.945], [1.268, 7.738, 20.025], [0.522, 1.476, 16.041], [10.011, 6.841, 16.197], [6.772, 6.256, 13.48], [2.741, 5.256, 18.16], [4.605, 3.78, 17.537], [3.189, 7.418, 15.751], [6.821, 2.819, 17.896], [6.258, 5.443, 18.222], [3.588, 4.361, 14.173], [5.908, 4.179, 12.875]]}, "structure_after_r2SCAN": {"cell_angstrom": [10.5, 10.5, 29.0], "elements": "O Si O Si O O O O O O Si O Si O O O O Si O Si O O O Si O O Si O O O O Si Si Si O O Si O Si O O O O O O O Si Si Si O Si O Si Si O Si O O O O Si O Si Si O O O O O O Si O O Hf O O O O O O O Hf O O Hf O O Hf Hf Hf Hf O O O O O Hf O O O O O Hf O Hf Hf Hf O Hf O Hf Hf O O O Hf O Hf Hf O O O O Hf O O O O O O Hf O O Hf O O Hf O O Hf Hf O O O Tl O Tl O Tl La Tl O La Tl O O Tl O", "tags": "10001100010110110101101110011001111100011100111000100111100001000000010011211212221112221112221121211221212112211211211221221222211222112112221111111111111111", "positions_angstrom": [[1.665, 3.516, 9.88], [8.499, 0.38, 6.303], [6.005, 5.307, 7.895], [9.253, 5.872, 6.838], [6.165, 1.714, 11.968], [6.398, 3.688, 10.208], [2.183, 1.842, 8.084], [8.112, 10.235, 7.746], [0.698, 2.908, 6.164], [6.136, 8.979, 9.119], [9.8, 2.844, 7.011], [9.592, 5.629, 10.503], [1.038, 2.133, 9.216], [5.594, 0.103, 7.277], [0.452, 3.685, 14.924], [8.696, 0.818, 11.459], [1.512, 9.627, 7.752], [6.332, 8.342, 10.584], [10.091, 1.973, 8.347], [9.135, 7.023, 9.751], [4.124, 4.232, 9.039], [7.318, 10.379, 5.291], [6.784, 0.945, 9.639], [3.12, 4.18, 10.284], [6.684, 9.606, 11.572], [7.854, 5.862, 6.006], [1.434, 7.113, 5.989], [0.217, 9.785, 12.243], [2.948, 8.281, 9.643], [1.994, 0.681, 5.723], [9.397, 4.352, 7.377], [0.528, 8.262, 11.727], [10.296, 0.807, 11.754], [0.072, 3.535, 13.405], [10.336, 7.029, 12.587], [4.939, 7.61, 11.13], [5.011, 2.874, 6.088], [5.503, 6.865, 5.788], [4.252, 7.87, 5.796], [7.664, 7.392, 10.402], [2.144, 7.954, 11.903], [0.729, 1.128, 10.457], [9.069, 6.907, 8.102], [4.816, 9.271, 5.08], [10.3, 8.1, 10.242], [2.99, 5.759, 10.765], [5.61, 3.235, 11.626], [2.5, 8.381, 8.144], [2.096, 2.129, 6.479], [8.59, 2.023, 6.281], [3.309, 7.34, 10.9], [5.71, 4.23, 5.507], [5.738, 3.947, 8.772], [10.13, 5.487, 12.037], [0.932, 4.514, 12.333], [7.105, 0.647, 11.204], [9.201, 4.514, 13.015], [1.685, 7.072, 7.608], [0.053, 6.23, 5.87], [9.991, 10.393, 5.997], [1.025, 9.971, 6.222], [3.969, 3.259, 11.357], [6.66, 10.376, 8.459], [6.28, 5.552, 6.294], [3.852, 8.416, 7.263], [5.303, 1.534, 5.206], [3.381, 3.003, 6.054], [5.571, 2.79, 7.633], [1.128, 8.597, 5.394], [10.523, 1.98, 12.869], [5.718, 0.02, 5.654], [2.946, 6.941, 5.303], [1.57, 1.096, 20.493], [8.623, 8.062, 18.623], [6.855, 7.685, 22.498], [1.328, 7.198, 17.008], [3.402, 6.547, 18.648], [6.853, 2.438, 22.499], [10.742, 4.058, 18.587], [8.606, 2.112, 24.31], [8.605, 7.363, 24.311], [5.103, 3.552, 22.792], [3.42, 9.006, 18.636], [1.558, -1.442, 20.566], [10.311, -0.006, 20.182], [10.354, 7.686, 22.494], [1.612, -0.33, 24.257], [8.604, 8.801, 22.784], [1.627, 2.499, 19.038], [3.339, -0.081, 20.102], [8.681, 2.743, 18.733], [10.357, -0.288, 22.303], [5.106, -0.33, 24.257], [3.351, 2.439, 22.5], [6.322, 4.792, 15.488], [8.594, 4.024, 17.128], [5.105, 8.8, 22.785], [5.122, -1.426, 20.656], [1.602, 2.11, 24.318], [6.852, -1.315, 18.6], [10.114, 6.738, 19.159], [6.854, 4.962, 22.308], [3.354, 6.216, 23.889], [8.609, 4.069, 20.427], [3.353, 0.963, 23.884], [7.03, 5.617, 17.088], [10.354, 0.966, 23.885], [5.048, 3.803, 20.675], [1.698, 7.7, 18.919], [1.6, 7.363, 24.312], [1.604, 3.55, 22.792], [10.544, 5.156, 20.258], [5.075, 0.996, 20.024], [3.356, -0.284, 22.297], [8.662, 9.054, 20.562], [3.4, 5.115, 20.134], [5.1, 2.11, 24.313], [6.63, 5.06, 20.294], [5.112, 7.777, 18.999], [10.357, 2.435, 22.498], [8.597, -0.327, 24.255], [1.622, 3.772, 20.703], [1.61, 4.922, 24.261], [1.603, 8.802, 22.784], [10.318, -1.201, 18.468], [3.359, 4.966, 22.305], [3.352, 7.69, 22.502], [10.354, 4.962, 22.308], [8.606, 4.922, 24.263], [8.671, 1.181, 20.42], [6.894, 0.075, 20.09], [6.852, -0.288, 22.299], [5.105, 7.36, 24.311], [6.855, 6.214, 23.889], [2.931, 1.117, 18.329], [10.34, 1.532, 18.461], [10.354, 6.218, 23.887], [8.581, 6.947, 16.837], [7.323, 6.62, 19.229], [6.852, 0.965, 23.882], [8.606, 3.552, 22.79], [5.104, 4.919, 24.267], [5.074, 6.343, 20.443], [5.616, 7.033, 17.173], [3.991, -0.108, 15.827], [4.87, 1.93, 15.779], [7.238, 2.554, 14.887], [1.709, 6.292, 20.436], [0.351, 0.05, 16.463], [10.457, 5.382, 16.591], [6.774, 6.262, 13.505], [3.126, 3.824, 18.58], [5.003, 2.413, 18.116], [3.499, 7.084, 15.763], [7.199, 1.486, 18.427], [6.476, 4.228, 18.484], [4.032, 3.924, 14.71], [5.923, 4.131, 12.88]]}, "run_times": ["melt and quench of 2 cells with the learned potential PET-MAD, 64 runs (158 atoms): 2,806 to 4,915 s each on 4 vCPUs (AMD EPYC, Intel Xeon).", "r²SCAN relaxation, 125 runs (158 atoms): 82 to 870 s each on 16 vCPUs (AMD EPYC, Intel Xeon).", "HSE06 single point, 4 runs (158 atoms): 416 to 994 s each on 16 vCPUs (AMD EPYC, Intel Xeon)."]}